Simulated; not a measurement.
{"series": "CoCl2* + SiI3* → CoCl* + SiClI3*, on the clean faces of conductors", "what_changes": "the face", "about": "These values are gathered from the members' own records, and the series may have further members that aren't given here. A pair of members is compared in the methods that have both. The methods disagree on it if two put it in opposite orders, each by more than any stated margin, and it's otherwise too close to tell if one is within that margin. Signs are counted likewise. A percentage is null where the mean size is within the margin. Agreement between methods doesn't show that they're right.", "quantities": [{"quantity": "the reaction's energy, in eV", "methods_and_checks": ["Plane-wave PAW DFT. rev-vdW-DF2 made the structures and vibrations, from starts that learned potentials proposed, and r²SCAN+rVV10, optB88-vdW and RPBE are single points on those structures. optB88-vdW is close kin to rev-vdW-DF2, so their agreement shows little, and RPBE has no dispersion, so it binds large fragments too weakly. A star marks what is adsorbed. Each fragment is alone in its cell on a clean face, where a film that grows is crowded and rough. Energies are electronic, with no zero-point energy unless they say so. Against 9 binding energies of H, O and small molecules on Ru, Rh and Ir, derived from measurements, the mean absolute error was 0.33 eV (29% of the mean size) in rev-vdW-DF2, 0.49 (43%) in r²SCAN+rVV10, 0.33 (29%) in optB88-vdW and 0.29 (25%) in RPBE. In rev-vdW-DF2, all of them were too strong. RPBE's error is mostly that of NH₃ and two alkanes, which it binds too weakly or not at all. In rev-vdW-DF2, 7 differences between them of over 0.2 eV (0.61 on average) were 25% off, and 100% had the right sign. So rev-vdW-DF2 missed our pass mark (0.2 eV and 25%, with differences under 50% off and 85% right in sign). Trends between faces are barely tested. No measured case had a halogen, a precursor or a large ligand, or was on Mo or a compound. In all 26 whole reactions that were checked against tabulated enthalpies (of metal halides, carbonyls and RuO₄), all four methods put the way from the gaseous precursor to the film too far uphill, by a mean 1.6 to 1.9 eV a molecule (47% to 57% of the mean size). Their spread doesn't show this error, and how it's shared among the steps is unknown."], "members": [{"member": "CoSi(100)", "note": "CoCl* has a moment, but r²SCAN+rVV10 would make the whole slab a magnet. So that method ran without spin, and its energy includes rev-vdW-DF2's change with spin, of -0.07 eV. ", "rev-vdW-DF2": 0.65, "r²SCAN+rVV10": 0.79, "optB88-vdW": 0.6, "RPBE": 0.61}, {"member": "CoSi₂(110)", "note": "SiClI3* is taken as it lands from the gas, with no full bond from its Si to the slab. A form with one may be much lower, and may be the one in which it lands on another face.", "rev-vdW-DF2": 0.27, "r²SCAN+rVV10": 0.26, "optB88-vdW": 0.36, "RPBE": 0.2}, {"member": "CoSi₂(111)", "note": "SiClI3* is taken as it lands from the gas, with no full bond from its Si to the slab. A form with one may be much lower, and may be the one in which it lands on another face.", "r²SCAN+rVV10": 1.18, "optB88-vdW": 0.78, "RPBE": 0.57}]}, {"quantity": "the barrier, as the rise from the reactants to the highest of them, the top and the products, in eV", "methods_and_checks": ["Plane-wave PAW DFT. rev-vdW-DF2 made the structures and vibrations, from starts that learned potentials proposed, and r²SCAN+rVV10, optB88-vdW and RPBE are single points on those structures. optB88-vdW is close kin to rev-vdW-DF2, so their agreement shows little, and RPBE has no dispersion, so it binds large fragments too weakly. A star marks what is adsorbed. Each fragment is alone in its cell on a clean face, where a film that grows is crowded and rough. Energies are electronic, with no zero-point energy unless they say so. Against 15 barriers of small molecules on Ru, Rh, Ir and NiAl, derived from measurements (three are those of functionals that match molecular beams, one of them RPBE), the mean absolute error was 0.41 eV (46% of the mean size) in rev-vdW-DF2, 0.50 (55%) in r²SCAN+rVV10, 0.35 (39%) in optB88-vdW and 0.16 (18%) in RPBE. On average rev-vdW-DF2 put the 7 from the gas 0.56 eV (77%) too low, the 5 splittings on the surface 0.29 eV (31%) too low and the 3 recombinations 0.28 eV (22%) too high. In rev-vdW-DF2, 29 differences between them of over 0.2 eV (0.87 on average) were 58% off, and 86% had the right sign. So rev-vdW-DF2 missed our pass mark (0.2 eV and 25%, with differences under 50% off and 85% right in sign). RPBE met it. Trends between faces are barely tested. No measured case had a halogen, a precursor or a large ligand, or was on Mo or a silicide. In all 26 whole reactions that were checked against tabulated enthalpies (of metal halides, carbonyls and RuO₄), all four methods put the way from the gaseous precursor to the film too far uphill, by a mean 1.6 to 1.9 eV a molecule (47% to 57% of the mean size). Their spread doesn't show this error, and how it's shared among the steps is unknown."], "members": [{"member": "CoSi(100)", "note": "On the lowest proposed path DFT couldn't converge this step's saddle, so the barrier is only an estimate, which may be too high or too low. Further bonds part past its top. CoCl* has a moment, but r²SCAN+rVV10 would make the whole slab a magnet. So that method ran without spin, and its energy includes rev-vdW-DF2's change with spin, of -0.07 eV. The top has a moment, but r²SCAN+rVV10 would make the whole slab a magnet. So that method ran without spin, and its energy includes rev-vdW-DF2's change with spin, of -0.02 eV.", "rev-vdW-DF2": 0.68, "r²SCAN+rVV10": 0.79, "optB88-vdW": 0.61, "RPBE": 0.65}, {"member": "CoSi₂(110)", "note": "On the lowest proposed path DFT couldn't converge this step's saddle, so the barrier is only an estimate, which may be too high or too low. SiClI3* is taken as it lands from the gas, with no full bond from its Si to the slab. A form with one may be much lower, and may be the one in which it lands on another face. ", "rev-vdW-DF2": 0.88, "r²SCAN+rVV10": 0.68, "optB88-vdW": 1.0, "RPBE": 1.19}, {"member": "CoSi₂(111)", "note": "Further bonds part past its top. SiClI3* is taken as it lands from the gas, with no full bond from its Si to the slab. A form with one may be much lower, and may be the one in which it lands on another face.", "r²SCAN+rVV10": 1.18, "optB88-vdW": 0.82, "RPBE": 1.06}]}]}